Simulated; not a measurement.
{"formula": "AgPdS4", "space_group": "P2/c", "property": "electric field gradients and quadrupole couplings", "method": {"name": "r²SCAN", "program": "dft", "known_error": "In our tests on 74 crystals, 83 quadrupole couplings of various elements lay typically 10% from the measured ones, and within 25% four times in five, though small ones can be far off."}, "notes": ["The gradients are for atoms at rest. Vzz is the tensor's principal value of largest size. A coupling is the size of eQVzz/h, for the isotope's tabulated quadrupole moment Q (Stone, IAEA, INDC(NDS)-0833, 2021). A site's number counts its element's sites in the structure's order."], "caution": "Some of these results are doubtful; see the notes after them.", "structure": {"cell": {"a": 7.89, "b": 4.051, "c": 8.618, "beta": 119.47}, "sites": [["Ag", "2e", 0, 0.0692, 0.25], ["Pd", "2b", 0.5, 0.5, 0], ["S", "4g", 0.2255, 0.3962, 0.7228], ["S", "4g", 0.2961, 0.1564, 0.5523]], "relaxed_in": "r²SCAN", "starting_structure": "a calculated one from the Alexandria database"}, "values": {"sites": {"Ag": {"Vzz_1e21_V_per_m2": -6.44, "asymmetry": 0.38}, "Pd": {"Vzz_1e21_V_per_m2": null}, "S1": {"Vzz_1e21_V_per_m2": 17.8, "asymmetry": 0.28, "Vzz_axis": "towards a neighbouring S", "isotope": "33S", "quadrupole_coupling_size_MHz": 29.9, "highest_NQR_line_MHz": 15.2}, "S2": {"Vzz_1e21_V_per_m2": 17.6, "asymmetry": 0.49, "Vzz_axis": "towards a neighbouring S", "isotope": "33S", "quadrupole_coupling_size_MHz": 29.5, "highest_NQR_line_MHz": 15.4}}}, "ground_state": {"method": "r²SCAN", "program": "dft", "energy_above_hull_meV_per_atom": 82, "magnetic_order": "none"}, "notes_on_the_results": {"notes": ["In 10²¹ V/m², Vzz comes out as −2.07 (asymmetry 0.62) at Pd. That isn't given as a value, since it's what is left of large parts that cancel, on which our codes have disagreed.", "By Löwdin's projections, S1's p orbital along the axis of Vzz holds 1.10 electrons, and the two across it 1.63 each on average; S2's p orbital along the axis of Vzz holds 1.10 electrons, and the two across it 1.61 each on average. These counts move charge from anions to cations, so they compare only between sites with like neighbours, and to about 0.03 electron. In our tests such counts followed large changes of a gradient, but not always those of about 10%.", "At Ag, a coarser mesh of k-points may change the gradient by up to a quarter, or by 0.04 × 10²¹ V/m² where it is small."]}, "run_times": {"this_property": ["r²SCAN single point with electric field gradients, 2 runs (12 atoms): 9 s (360 k-points) and 26 s (832 k-points) on 16 vCPUs (Intel Xeon).", "r²SCAN single point (12 atoms, 360 k-points): 15 s on 16 vCPUs (Intel Xeon).", "Together these used 13 vCPU-minutes."]}}